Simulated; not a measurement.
{"molecule": "Mo(PhEt)(CO)3", "what": "The cross section and rate for the ionisation of tricarbonyl(ethylbenzene)molybdenum by electrons, with its polarisability, in the gas", "formula": "C11H10MoO3", "ligands": {"PhEt": "ethylbenzene", "CO": "carbonyl"}, "about": "Each species is calculated as one molecule in vacuum, in its lowest form found. Molecules are chosen to fill series, and some have never been made.", "series": ["The ions of Mo(CO)3L (L neutral), in the gas", "The ions of Mo(PhEt)(CO)ₙ, in the gas"], "method": {"structure": "The lowest form found of the neutral, a singlet, from starts that the learned potential OrbMol-v2 proposed. It was relaxed in ωB97X-D3(BJ), in PySCF.", "cross_section": "The binary-encounter-Bethe (BEB) model of Kim and Rudd (Phys. Rev. A 50, 3954), a formula with no fitted constant, on the binding and kinetic energies of Hartree–Fock orbitals from PySCF 2.15.1. Those are in def2-TZVP. The level with the largest share (98%) of the orbital that ωB97X-D3(BJ)'s ion lacks is moved to ωB97M-V's vertical ionisation energy, as is any that lies above that, and the others keep Hartree–Fock's energies, which are often too deep. The rates depend strongly on those levels, so they're rougher than the peak. It's the total over all the ions that a collision gives, but leaves out excitation followed by autoionisation. Orbitals of like energies are listed together. Atoms beyond Ne have that basis uncontracted, and SBKJC core potentials, after Huo and Kim (Chem. Phys. Lett. 319, 576). Ionisation from those cores is left out.", "on_G₀W₀'s_levels": "The same sum, on ωB97X-D3(BJ)'s orbitals in that basis, with their binding energies from PySCF's G₀W₀ (density-fitted, by analytic continuation), and with no level moved. Each estimates a band of the photoelectron spectrum, without spin–orbit coupling, though beyond about 20 eV a real band often breaks up into satellites. Levels that DFT puts deeper than 40 eV only keep DFT's energies, and are marked so. A level's make-up is Löwdin's, in the free atoms' orbitals.", "dipole_and_polarisability": "ωB97M-V without its VV10 term, in PySCF, with all electrons in x2c-TZVPPall and diffuse functions. The polarisability is the electronic part alone, from the dipole in small static fields."}, "checks_against_measurements": ["On 1 measured peak cross section of a transition metal's compound, BEB on Hartree–Fock's levels is off by 0.30 Å² (2.0%), but that is too few to judge. BEB on G₀W₀'s levels is off by 9.7%.", "The rates, and the cross sections away from the peak, aren't checked.", "On 23 measured first photoelectron bands of transition metals' compounds (mostly closed shells), G₀W₀ is off by a mean of 0.25 eV (2.6%) and at most 0.7 eV, which passes the limit of 5% that was set beforehand. Their deeper levels aren't checked.", "On 16 measured polarisabilities (of hydrides, halides, three metallocenes and OsO4), ωB97M-V is off by a mean of 0.31 Å³ (3.6%), which passes the limit of 6% that was set beforehand, as do its trends. It had no case like this one, so this counts as unchecked."], "vertical_ionisation_energy_eV": {"ωB97M-V": 7.2, "PBE0-D3(BJ)": 7.41, "r²SCAN-D4": 7.49, "B2GP-PLYP-D3(BJ)": 7.59}, "Hartree–Fock_orbitals_[binding_eV,kinetic_eV,electrons]": [[7.6, 41.3, 4, "moved to the ionisation energy"], [8.1, 46.0, 2], [11.2, 32.1, 2], [11.5, 30.5, 2], [13.8, 30.6, 2], [13.8, 36.7, 2], [14.1, 32.3, 2], [14.8, 34.6, 4], [15.5, 40.6, 2], [15.8, 49.3, 4], [16.3, 51.9, 6], [16.5, 30.1, 2], [16.6, 48.8, 6], [17.3, 34.8, 4], [17.5, 39.9, 2], [18.4, 34.1, 4], [20.0, 27.8, 2], [20.8, 69.2, 4], [21.2, 63.4, 2], [22.5, 36.3, 2], [23.7, 38.1, 2], [24.3, 37.2, 2], [27.7, 39.0, 2], [28.9, 41.7, 2], [29.9, 38.6, 2], [32.6, 39.0, 2], [39.8, 77.0, 6], [49.5, 48.9, 6], [80.6, 32.6, 2], [307.3, 436.0, 22], [560.8, 794.4, 6]], "BEB_cross_section_Å²": {"8 eV": 0.382, "10 eV": 1.69, "12 eV": 3.0, "15 eV": 5.22, "20 eV": 10.6, "30 eV": 19.8, "50 eV": 28.0, "70 eV": 30.2, "100 eV": 30.0, "200 eV": 24.4, "500 eV": 14.6, "1000 eV": 8.96}, "its_peak": {"eV": 80, "Å²": 30.4}, "BEB_rate_coefficient_for_Maxwellian_electrons_m³_per_s": {"kT = 2 eV": {"value": 1.8e-15, "with_the_methods'_highest_and_lowest_ionisation_energies": [1.5e-15, 1.8e-15]}, "kT = 3 eV": {"value": 9.4e-15, "with_the_methods'_highest_and_lowest_ionisation_energies": [8.3e-15, 9.4e-15]}, "kT = 5 eV": {"value": 4.6e-14, "with_the_methods'_highest_and_lowest_ionisation_energies": [4.3e-14, 4.6e-14]}, "kT = 10 eV": {"value": 2.1e-13, "with_the_methods'_highest_and_lowest_ionisation_energies": [2e-13, 2.1e-13]}}, "on_G₀W₀'s_levels": {"G₀W₀_levels_[binding_eV,kinetic_eV,electrons,make-up]": [[7.2, 45.4, 6, "59% Mo 4d, 22% C 2p"], [10.6, 34.4, 2, "84% C 2p"], [10.9, 32.8, 2, "85% C 2p"], [12.6, 37.5, 2, "72% C 2p, 25% H 1s"], [12.8, 31.7, 2, "56% C 2p, 42% H 1s"], [12.8, 35.8, 2, "75% C 2p"], [13.2, 36.0, 2, "66% C 2p, 31% H 1s"], [13.6, 36.6, 2, "63% C 2p, 21% H 1s"], [13.6, 49.5, 4, "34% C 2p, 21% O 2p"], [14.2, 43.2, 2, "46% C 2p, 25% O 2p"], [14.4, 53.3, 6, "63% O 2p, 30% C 2p"], [14.7, 48.8, 6, "56% O 2p, 37% C 2p"], [15.0, 41.9, 2, "51% C 2p, 23% O 2p"], [15.1, 32.0, 2, "68% C 2p, 24% H 1s"], [15.6, 33.8, 4, "66% C 2p"], [16.4, 34.5, 4, "64% C 2p, 22% H 1s"], [17.6, 68.7, 4, "51% O 2p"], [17.9, 33.1, 2, "52% C 2p, 22% H 1s"], [17.9, 57.2, 2, "33% O 2p, 26% C 2s"], [19.8, 36.4, 2, "47% C 2p, 27% C 2s"], [20.6, 38.7, 2, "51% C 2p, 31% C 2s"], [21.3, 38.1, 2, "39% C 2s, 36% C 2p"], [23.9, 40.0, 2, "54% C 2s, 24% C 2p"], [24.5, 42.6, 2, "58% C 2s, 26% C 2p"], [25.5, 39.3, 2, "61% C 2s, 23% C 2p"], [27.4, 39.6, 2, "68% C 2s"], [33.3, 78.1, 6, "58% O 2s"], [44.2, 49.1, 6, "95% Mo 4p", "DFT's"], [71.2, 32.9, 2, "93% Mo 4s", "DFT's"], [281.1, 435.4, 22, "99% C 1s", "DFT's"], [524.2, 793.7, 6, "100% O 1s", "DFT's"]], "BEB_cross_section_Å²": {"8 eV": 0.498, "10 eV": 1.86, "12 eV": 3.33, "15 eV": 6.34, "20 eV": 13.6, "30 eV": 24.3, "50 eV": 33.2, "70 eV": 35.4, "100 eV": 34.7, "200 eV": 27.9, "500 eV": 16.6, "1000 eV": 10.1}, "its_peak": {"eV": 76, "Å²": 35.4}, "BEB_rate_coefficient_for_Maxwellian_electrons_m³_per_s": {"kT = 2 eV": 2.1e-15, "kT = 3 eV": 1.1e-14, "kT = 5 eV": 5.6e-14, "kT = 10 eV": 2.6e-13}, "agreement": "Its first level, at 7.21 eV, is within 1% of ωB97M-V's vertical ionisation energy without its spin–orbit shift. Its peak is 17% above that on Hartree–Fock's levels, and its rate at kT = 3 eV is 20% above theirs."}, "in_ωB97M-V": {"dipole_moment_D": 5.85, "mean_polarisability_Å³": 26.3}, "atoms_in_ωB97X-D3(BJ)_Å": "Mo 0.000 0.000 0.000; C -0.303 4.490 1.628; C -0.057 3.431 0.549; C -0.230 2.032 1.091; C -1.511 1.411 1.082; C -1.666 0.098 1.595; C -0.576 -0.586 2.192; C 0.697 0.041 2.201; C 0.868 1.353 1.691; H 0.400 4.370 2.468; H -1.325 4.413 2.033; H -0.175 5.503 1.219; H 0.959 3.532 0.139; H -0.751 3.576 -0.294; H -2.362 1.930 0.638; H -2.641 -0.389 1.538; H -0.703 -1.590 2.595; H 1.557 -0.492 2.612; H 1.850 1.828 1.715; C -1.168 -1.158 -1.109; O -1.872 -1.827 -1.727; C 1.506 -1.219 -0.425; O 2.391 -1.925 -0.634; C 0.441 1.024 -1.636; O 0.695 1.665 -2.558", "run_times": ["ωB97X-D3(BJ) relaxations of a neutral species, with its vibrations, and its single points in four functionals and with spin–orbit coupling, and its ions at that structure, its Hartree–Fock orbitals and its dipole in small fields, in PySCF (25 atoms): 3,194 s on 16 vCPUs (AMD EPYC).", "ωB97X-D3(BJ) single points of a neutral and its cation, with the neutral's Hartree–Fock orbitals and G0W0 levels, in PySCF (25 atoms): 553 s on 32 vCPUs (Intel Xeon)."]}